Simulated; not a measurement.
{"film": "CoSi2", "face": "CoSi₂(110)", "precursor": "CoCp(CO)2", "co_reactants": ["Si2H6"], "abbreviations": {"CpH": "cyclopentadiene, C5H6", "Cp": "cyclopentadienyl, C5H5"}, "about": "A calculated cycle of thermal atomic layer deposition (ALD), in growth on one face of the film itself, so it says nothing of nucleation on another material. Its values are calculated, and use a measurement only where they say so. The precursor and the process may never have been tried, and volatility wasn't calculated. * marks an adsorbed species, (g) a gas and (s) a solid. Formulas show which atoms are joined, and no multiple bonds.", "caveat": "In rev-vdW-DF2's tests of this slab with Cl, CO and an adatom, a finer k-mesh than the energies' moved an energy of adsorption by up to 0.03 eV (1.8%), a wider cell (where the site was the same) by 0.02 eV (1.3%), and more held layers by 0.03 eV (1.8%), where the percentages are of those energies' mean size.", "series": ["Thermal ALD on CoSi₂(110) with Si2H6, in which the metal's precursor changes", "Thermal ALD on CoSi₂(110) from CoCp(CO)2, in which the co-reactant changes", "Thermal ALD from CoCp(CO)2 and Si2H6, in which the film or its face changes"], "conditions": "CoCp(CO)2 at 10 Pa for 2 s, then Si2H6 at 100 Pa for 10 s, each followed by 5 s in vacuum.", "method": {"slab": "The slab was cut from the crystal at rev-vdW-DF2's lattice (a = 5.349 Å), and is 7.6 Å thick, with its lowest 60% of atoms held and Co and Si outermost. In rev-vdW-DF2 its surface energy is 16% above that of the lowest face that was tried, (111), at chemical potentials midway between those of the film's equilibria with its two neighbouring solids.", "dft": "Plane-wave PAW DFT in our DFT code. Each adsorbed fragment and each step was calculated alone on a slab about 11 to 14 Å wide. Learned potentials proposed poses and paths, and rev-vdW-DF2 gave the structures and the adsorbates' harmonic vibrations. r²SCAN+rVV10, optB88-vdW and RPBE are single points on those. optB88-vdW is close kin to rev-vdW-DF2, so their agreement shows little. RPBE has no dispersion, and can leave a molecule unbound on those structures, which acts as a false barrier to its landing, so its kinetics means little for bulky precursors.", "network": "The steps were listed by rule: the loss of each ligand, the scissions of small fragments, chosen transfers of H and of ligands, and the ways to volatile products. A step outside that list may be faster. A metal complex or silane that any of our cycles doses is taken only in the pose in which it lands, even where a step makes it on the face. Some have a form that is lower by 0.2 to about 2 eV, so such a step can be far too slow. A larger ligand breaks down only by the one or two routes that a rough search with the learned potential PET-MAD found easiest, and takes H in one order. That choice matters: for one Ru precursor, adding other cycles' carbon fragments cut the growth 7 to 600 times, and the precursor's own deposition thousands of times.", "rates": "Harmonic transition-state theory, on the adsorbates' own modes less a saddle's lowest, with those under 50 cm⁻¹ raised to that, and ideal gases with their full entropy. There's no tunnelling, and equivalent paths count once. Diffusion and a molecule's landing in its adsorbed state are assumed to have no barrier. An atom joins or leaves a solid, with no barrier, as a bare adatom. On a flat face a lone one usually lies well above the solid, so the last ligand may leave more easily at a real step or island. A metal atom can also do so with one of the face's O, as at a kink, and in a further run with one halogen. Either can give etching, which may or may not be real. Where DFT's layers of a compound film's own elements, or of Al or Zn, gather into islands, atoms also pass straight between those and the solids, which can speed etching as well as growth, though a step's values are a lone adatom's. Other atoms first have to leave theirs.", "simulation": "Our own mean-field rate equations, with 15 sites a nm² and nothing fitted to measurements, ran from the clean face for up to 100 cycles. Residues can go on building up for thousands, so even a growth that isn't marked as still changing may later fall, or stop. By-products never return, one with a metal, Si or B but no C or H leaves no faster than its vapour pressure in that functional allows (where it isn't also a reactant, and the calculated solids and 100 Pa of O2 can make it up; RPBE's is often many powers of ten above the others', and can give false etching), and the face keeps its structure. In a cycle, residues stay on top and block the face, and a solid that their chemical potentials favour is only noted. The precursor was also run by itself, on the steps that all its cycles on this face share, and once more with its metal's carbides, nitrides, oxides and phosphides free to grow and one atomic layer of the film within reach. Any carbon of its own can also become graphite, with no barrier, in a third such run, and in no other. In those three its own O, and its N except on a nitride, are crowded as its other fragments are. No other solid has a surface of its own, so the model can miss the growth of an oxide that ends a real window. The cycles ended sooner only where they repeated exactly, or were very slow to integrate. Any others are marked as still changing if their deposit varied by over 5% plus 0.005 atoms a nm² in the last 30, unless they swing. A swing's mean can depend on the time steps. The metal and each calculated compound of the film's two elements can grow, with no barrier to nucleation or to mixing, though a bare metal atom reaches a compound only through its pure solid, and one atomic layer of the earlier film can react in each cycle, or in the whole of a reactant's run by itself. Many windows rest on that depth. Si or B that nothing takes up stays adsorbed, so its dose limits itself by assumption. Bare foreign adatoms that are under 1e-20 a site name no solid, unless the face also holds islands of them, or bare carbon chains.", "crowding": "A fragment's binding weakens as in DFT's layers of it, or of one with the same two or more atoms other than H, and steeply beyond the densest, which a small cell can make too sharp for a large ligand. Any other, and NH3, is raised by the layer's spreading pressure times its van der Waals footprint, and if it's volatile by at most its binding. Any attraction in DFT's layers is left out, unless single atoms gather into islands. A gas with a calculated vapour pressure counts as volatile above 1e-4 Pa, a sharp switch that can itself start or stop the growth. Only this cycle's own layers lend their curves, so another cycle on this face may crowd the same fragment differently. A molecule that may lie on top of the layer takes almost no room, so one that evaporates slowly can pile up past a layer. A metal complex's saddle is raised as its reactants are, and any other by the mean of its two sides. There are no hydrogen bonds between unlike species, so NH3 and H2O are hindered too much. In 5678 of our rev-vdW-DF2 calculations of a fragment or a saddle in a layer of another, made after this rule was chosen, the mean rise was 0.52 eV, and 0.80 eV by this rule, whose mean error was 0.50 eV (77% of the rises' mean size). 40% of those layers were of O, CO, Cl or F, and 75% on pure metals. A full layer can jam, since a step's products need their whole size in it, which can give a false lack of growth. Growth can be very sensitive to those sizes: making one residue 7% smaller cut one cycle's a hundredfold, and giving fragments that differ only in H their own sizes, in place of one, moved some onsets by over 200 K, in several functionals alike. The model also assumes that H crowds only H, that bare metal atoms crowd only each other, that a co-reactant's own O, N, halogen, Si, B, Al or Zn species crowd only each other (but for O beside a halide or oxide precursor), and that all the rest crowd each other. In DFT's layers those groups do crowd each other. The assumption stands in for a real layer's defects and for reactions on top of it, so the groups' amounts can add up to more than a real face holds. One further run has a single group. Where a layer was calculated in two cells, and its lone fragment binds more strongly in the wider one than in the narrower, that gain is left out, as is any smaller repulsion."}, "checks_against_measurements": ["This model missed our pass mark against published processes (70% of each outcome right, and temperatures within 50 K, better than guessing their median and 75% in order). So did an earlier version, whose cases guided its changes. It ran at its own doses, on flat faces, and is fitted to no case, but wasn't built blind to any. Growth counted, self-limited or not, at any temperature that the paper tried, unless one foreign solid stayed favoured. The figures are rev-vdW-DF2's. Its new cases are too few for a pass. Of 6 processes that grew the metal, it grew it in 3, but all of those are just old cases with one more dose. In 6 that grew an oxide or a nitride, it grew no metal, but nothing else either. For 7 precursors, its temperatures of decomposition were a mean 219 K from the published ones (42% of the absolute temperature; +162 K with its sign), or 120 K (23%; +40 K) if their carbon can become graphite, against 85 K for guessing their median. Many of the published ones are only upper bounds, and one is disputed. On the old cases, which are no test of the changes, it grew the metal in 19 of the 24 that did (RPBE in 4, and rev-vdW-DF2 in 2 if every adsorbate crowds every other), and wrongly in 3 of the 11 that didn't. It was off by 78 K (16%; +58 K) in 18 lowest reported temperatures of growth, against 47 K for guessing, and by 267 K (50%; +255 K) in 8 of decomposition, or 126 K (24%; +37 K) with graphite, against 86 K. Temperatures outside 50 to 650 °C count as those ends, and without graphite 9 of the 15 precursors didn't decompose below 650 °C. Most of the processes that grew the metal burn the ligands of Ru, Rh or Ir, and none confirms the model's growth from a chloride, or of a silicide or an aluminide.", "The model also missed our pass mark on published processes for Co, Cu, Ni, Pt, W and four nitrides, with no silicide or aluminide among them. They were listed beforehand, but the model was then changed after runs on closely related cycles, and a few weren't calculated. In rev-vdW-DF2 it grew the metal in 13 of 15 that did (7 if every adsorbate crowds every other, and 4 in RPBE), though two of those were only a Cu precursor's own decomposition. The count stayed at 13 until more of nitrogen's steps were added, which made it 14, but that came after these results had been seen, so the gain is no test. It grew the metal in just 2 of 12 more that had been set aside as poorer tests. It grew a conducting nitride in 2 of 10 that did, and only from 450 °C. Of 28 that gave an oxide, another nitride or nothing, it wrongly grew the conductor in 11 (4 with that crowding), and nothing in 14. With O₂ or O₃ as the only co-reactant, all 12 processes of Co, Cu, Ni and W really gave oxides, but it gave the metal in 7. It was off by a mean 122 K (23% of the absolute temperature; +89 K with its sign) in 11 lowest reported temperatures of growth, most of all on the nitrides, against 79 K for guessing their median. In 11 temperatures of decomposition, many only bounds and none on Cu or Ni, it was off by 264 K (51%; +264 K), or 135 K (26%; +84 K) with graphite, against 66 K. Those figures count as 650 °C the 2 that didn't grow below that, and the 7 that didn't decompose (1 with graphite).", "Against the tabulated enthalpies of 26 whole reactions of 12 precursors (halides, carbonyls and RuO₄), for each molecule of precursor, the mean absolute error was 1.57 eV (47% of the mean size) in rev-vdW-DF2, 1.59 (47%) in r²SCAN+rVV10, 1.94 (57%) in optB88-vdW and 1.76 (52%) in RPBE. Every one was too far uphill in every method, so the methods' spread doesn't show this error. VASP repeated three of them in all but RPBE, and was a further 0.05 to 0.36 eV uphill (2% to 13% of the error). In rev-vdW-DF2, 93 differences between them of over 0.3 eV (5.1 on average) were 15% off, and 95% had the right sign. So rev-vdW-DF2 missed our pass mark (0.5 eV and 15%). For 3 that burn two precursors' ligands, the mean absolute error was 5.53 eV (8.9% of the mean size) in rev-vdW-DF2, 4.46 (7.1%) in r²SCAN+rVV10, 5.67 (9.1%) in optB88-vdW and 4.88 (7.8%) in RPBE. So rev-vdW-DF2 missed our pass mark (the same).", "Against 15 barriers of small molecules on Ru, Rh, Ir and NiAl, derived from measurements (three are those of functionals that match molecular beams, one of them RPBE), the mean absolute error was 0.41 eV (46% of the mean size) in rev-vdW-DF2, 0.50 (55%) in r²SCAN+rVV10, 0.35 (39%) in optB88-vdW and 0.16 (18%) in RPBE. On average rev-vdW-DF2 put the 7 from the gas 0.56 eV (77%) too low, the 5 splittings on the surface 0.29 eV (31%) too low and the 3 recombinations 0.28 eV (22%) too high. In rev-vdW-DF2, 29 differences between them of over 0.2 eV (0.87 on average) were 58% off, and 86% had the right sign. So rev-vdW-DF2 missed our pass mark (0.2 eV and 25%, with differences under 50% off and 85% right in sign). RPBE met it. Trends between faces are barely tested. No measured case had a halogen, a precursor or a large ligand, or was on Mo or a silicide.", "Against 9 binding energies of H, O and small molecules on Ru, Rh and Ir, derived from measurements, the mean absolute error was 0.33 eV (29% of the mean size) in rev-vdW-DF2, 0.49 (43%) in r²SCAN+rVV10, 0.33 (29%) in optB88-vdW and 0.29 (25%) in RPBE. In rev-vdW-DF2, all of them were too strong. RPBE's error is mostly that of NH₃ and two alkanes, which it binds too weakly or not at all. In rev-vdW-DF2, 7 differences between them of over 0.2 eV (0.61 on average) were 25% off, and 100% had the right sign. So rev-vdW-DF2 missed our pass mark (0.2 eV and 25%, with differences under 50% off and 85% right in sign). Trends between faces are barely tested. No measured case had a halogen, a precursor or a large ligand, or was on Mo or a compound."], "this_network": {"fragments": 73, "steps": {"with a saddle": 100, "with no saddle on their lowest proposed path": 3, "with an estimated top": 1, "dropped, since a fragment of theirs falls apart by itself": 1}, "layers": 16}, "how_steps_are_given": "Each functional's list is the reaction energy and the barrier (electronic, in eV), and log10 of the rate constant per second at 200, 300 and 400 °C. All are for the bare face, and count from reactants that lie apart, so crowding changes them. A rate is the constant times each reactant's coverage, and a landing's is for one site at its dose's pressure. The bonds and the prefactor are rev-vdW-DF2's, and the prefactor goes with the electronic barrier at 300 °C. The lists of fastest steps rank only scissions, chosen transfers and desorption, and not additions or most other reverse steps, which may be faster.", "cycle": {"simulation": "rev-vdW-DF2's at 400 °C", "outcome": "no growth of CoSi2, with solid C favoured", "route": "A closed route for one unit of film, which doesn't run at any useful rate. It's pieced together from the commonest steps in any of that simulation's cycles, with a preference for taking up a co-reactant and for ordinary by-products.", "net": {"reaction": "CoCp(CO)2(g) + Si2H6(g) → CoSi2(s) + CpH(g) + 2 CO(g) + 5/2 H2(g)", "electronic energy, and free energy at 200, 300 and 400 °C with each gas at 1 bar, in eV": {"rev-vdW-DF2": [-0.15, -2.28, -2.68, -3.09], "r²SCAN+rVV10": [-0.07, -2.19, -2.6, -3.0], "optB88-vdW": [0.07, -2.05, -2.46, -2.86], "RPBE": [0.11, -2.01, -2.42, -2.83]}, "agreement": "The functionals agree on the sign at 300 °C, where they differ by up to 0.26 eV, or 10% of its mean size.", "by_other_methods": {"about": "Enthalpy at 298 K, partly from measurement. The gases and the solid's free atoms are in each method, in Gaussians, with rev-vdW-DF2's vibrations. The atoms condense by their elements' measured enthalpies of sublimation (CRC Handbook, 2000), and a compound forms from its elements in rev-vdW-DF2. It has no spin–orbit coupling, whose lowering of a heavy atom would put deposition further downhill. No rate or simulation uses it. Against the tabulated enthalpies of 12 reductions of gaseous halides and oxides by H₂, the mean absolute error was 0.46 eV (20% of the mean size) in ωB97M-V, 0.55 (23%) in ωB97M(2) and 0.35 (15%) in CCSD(T). So ωB97M-V missed our pass mark (0.5 eV and 15%). On the 26 reactions by which the slabs' methods were checked, the mean absolute error was 0.72 eV (21% of the mean size) in ωB97M-V, 0.85 (25%) in ωB97M(2) and 0.32 (9.4%) in CCSD(T). On the 3 that burn ligands, the mean absolute error was 1.68 eV (2.7% of the mean size) in ωB97M-V, 1.68 (2.7%) in ωB97M(2) and 0.32 (2.1%) in CCSD(T) (on the 1 that gave a value). No scored case had Rh or Ir. The double hybrid ωB97M(2) can break down on Ni and Co complexes: it gives 4.0 eV for Ni(CO)4 → Ni + 4 CO, over twice CCSD(T)'s 1.9. No scored case had Co.", "enthalpy_at_25_°C_eV": {"ωB97M-V": -2.02, "ωB97M(2)": 0.99}}}, "doses": [{"dose": "CoCp(CO)2", "sum": "CoCp(CO)2(g) + 3 Si* → CoSi2(s) + cyclo[CH(Si)CHCHCHCH]* + 2 CO(g)", "steps": [{"step": "CoCp(CO)2(g) → CoCp(CO)2*", "rev-vdW-DF2": [-1.81, 0.0, 3.8, 3.7, 3.7], "r²SCAN+rVV10": [-2.11, 0.0, 3.8, 3.7, 3.7], "optB88-vdW": [-1.82, 0.0, 3.8, 3.7, 3.7], "RPBE": [-0.28, 0.0, 1.3, 0.9, 0.6]}, {"step": "CoCp(CO)2* → CoCp(CO)* + CO*, with no saddle by assumption", "note": "Many starts of CoCp(CO)2* fell apart as they relaxed on the learned potential PET-MAD, so the simulation lets it split and rejoin with no saddle, beside any path that has one. DFT didn't test that.", "reaction_energy_eV": {"rev-vdW-DF2": -1.24, "r²SCAN+rVV10": -1.34, "optB88-vdW": -1.21, "RPBE": -1.46}}, {"step": "CoCp(CO)* → Co(Cp)* + CO*", "rev-vdW-DF2": [-0.5, 0.61, 6.3, 7.4, 8.2], "r²SCAN+rVV10": [-0.5, 0.77, 4.6, 6.0, 7.0], "optB88-vdW": [-0.33, 0.54, 7.0, 8.0, 8.7], "RPBE": [-0.25, 0.61, 6.3, 7.5, 8.2], "bonds_at_the_saddle": "Co–C 2.36 Å", "log10_prefactor": 12.8}, {"step": "Co(Cp)* → Co* + (Cp)*", "rev-vdW-DF2": [-0.43, 0.39, 10.0, 10.7, 11.2], "r²SCAN+rVV10": [-0.44, 0.43, 9.5, 10.3, 10.9], "optB88-vdW": [-0.53, 0.29, 11.0, 11.5, 11.9], "RPBE": [-0.49, 0.19, 12.1, 12.4, 12.7], "bonds_at_the_saddle": "Co–C 2.67 Å", "log10_prefactor": 14.1}, {"step": "(Cp)* + Si* → cyclo[CH(Si)CHCHCHCH]*", "rev-vdW-DF2": [0.09, 0.74, 7.1, 8.5, 9.5], "r²SCAN+rVV10": [0.11, 0.95, 4.8, 6.7, 7.9], "optB88-vdW": [0.14, 0.76, 6.8, 8.3, 9.3], "RPBE": [-0.32, 0.59, 8.7, 9.9, 10.7], "bonds_at_the_saddle": "Si–C 2.54 Å", "log10_prefactor": 15.0}, {"step": "CO* → CO(g)", "times": "2", "rev-vdW-DF2": [1.72, 1.72, -1.8, 1.2, 3.3], "r²SCAN+rVV10": [1.85, 1.85, -3.2, 0.1, 2.4], "optB88-vdW": [1.71, 1.71, -1.7, 1.3, 3.4], "RPBE": [1.39, 1.39, 1.7, 4.1, 5.8], "log10_prefactor": 16.3}, {"step": "Co* → Co(s)", "reaction_energy_eV": {"rev-vdW-DF2": 1.18, "r²SCAN+rVV10": 1.08, "optB88-vdW": 1.07, "RPBE": 1.26}}, {"step": "1/2 Co(s) + Si* → 1/2 CoSi2(s)", "times": "2", "reaction_energy_eV": {"rev-vdW-DF2": -0.68, "r²SCAN+rVV10": -0.55, "optB88-vdW": -0.61, "RPBE": -0.56}}]}, {"dose": "Si2H6", "sum": "cyclo[CH(Si)CHCHCHCH]* + Si2H6(g) → CpH(g) + 5/2 H2(g) + 3 Si*", "steps": [{"step": "cyclo[CH(Si)CHCHCHCH]* → (Cp)* + Si*", "rev-vdW-DF2": [-0.09, 0.66, 6.1, 7.2, 8.0], "r²SCAN+rVV10": [-0.11, 0.84, 4.1, 5.6, 6.7], "optB88-vdW": [-0.14, 0.63, 6.4, 7.5, 8.3], "RPBE": [0.32, 0.91, 3.4, 5.0, 6.2], "bonds_at_the_saddle": "Si–C 2.54 Å", "log10_prefactor": 13.0}, {"step": "Si2H6(g) → 2 SiH2* + 2 H*", "note": "No minimum was found for Si2H6*, whose pieces stand for it.", "rev-vdW-DF2": [-2.1, 0.0, 5.0, 5.0, 4.9], "r²SCAN+rVV10": [-2.85, 0.0, 5.0, 5.0, 4.9], "optB88-vdW": [-1.72, 0.0, 5.0, 5.0, 4.9], "RPBE": [-1.16, 0.0, 5.0, 5.0, 4.9]}, {"step": "SiH2* → SiH* + H*", "times": "2", "rev-vdW-DF2": [-0.36, 0.02, 12.9, 12.9, 12.9], "r²SCAN+rVV10": [-0.53, 0.0, 13.0, 13.1, 13.1], "optB88-vdW": [-0.28, 0.09, 12.2, 12.3, 12.4], "RPBE": [-0.4, 0.0, 13.0, 13.1, 13.1], "bonds_at_the_saddle": "Si–H 2.02 Å", "log10_prefactor": 13.1}, {"step": "SiH* → Si* + H*", "times": "2", "rev-vdW-DF2": [0.36, 0.63, 7.0, 8.1, 8.9], "r²SCAN+rVV10": [0.41, 0.77, 5.5, 6.9, 7.9], "optB88-vdW": [0.27, 0.56, 7.8, 8.8, 9.5], "RPBE": [0.41, 0.68, 6.4, 7.7, 8.5], "bonds_at_the_saddle": "Si–H 2.20 Å", "log10_prefactor": 13.7}, {"step": "(Cp)* + H* → CpH*", "rev-vdW-DF2": [-0.21, 0.65, 6.3, 7.5, 8.4], "r²SCAN+rVV10": [-0.19, 0.68, 6.0, 7.3, 8.2], "optB88-vdW": [-0.21, 0.69, 5.9, 7.2, 8.1], "RPBE": [-0.32, 0.79, 4.8, 6.3, 7.3], "bonds_at_the_saddle": "C–H 1.70 Å", "log10_prefactor": 13.2}, {"step": "CpH* → CpH(g)", "rev-vdW-DF2": [1.58, 1.58, 2.4, 5.2, 7.1], "r²SCAN+rVV10": [1.9, 1.9, -1.0, 2.4, 4.8], "optB88-vdW": [1.51, 1.51, 3.2, 5.8, 7.7], "RPBE": [0.4, 0.4, 13.0, 13.1, 13.1], "log10_prefactor": 19.1}, {"step": "2 H* → H2*", "times": "5/2", "rev-vdW-DF2": [0.13, 0.34, 10.7, 11.4, 11.8], "r²SCAN+rVV10": [0.29, 0.49, 9.2, 10.1, 10.7], "optB88-vdW": [0.09, 0.34, 10.7, 11.4, 11.8], "RPBE": [0.07, 0.31, 11.1, 11.7, 12.1], "bonds_at_the_saddle": "H–H 1.38 Å", "log10_prefactor": 14.4}, {"step": "H2* → H2(g)", "times": "5/2", "rev-vdW-DF2": [0.39, 0.39, 11.3, 11.8, 12.2], "r²SCAN+rVV10": [0.52, 0.52, 9.9, 10.7, 11.2], "optB88-vdW": [0.36, 0.36, 11.6, 12.1, 12.4], "RPBE": [0.22, 0.22, 13.0, 13.1, 13.1], "log10_prefactor": 15.3}]}]}, "competing_reactions": {"fastest_steps_of_each_reactant_and_ligand": {"CoCp(CO)2*": [{"step": "CoCp(CO)2* → CoCp(CO)* + CO*, with no saddle by assumption", "values": "as above"}, {"step": "CoCp(CO)2* → Co(CO)2* + (Cp)*", "rev-vdW-DF2": [-0.62, 0.33, 10.1, 10.8, 11.2], "r²SCAN+rVV10": [-0.67, 0.3, 10.5, 11.1, 11.4], "optB88-vdW": [-0.61, 0.29, 10.6, 11.2, 11.5], "RPBE": [-0.66, 0.21, 11.5, 11.9, 12.2], "bonds_at_the_saddle": "Co–C 2.85 Å", "log10_prefactor": 13.7}, {"step": "CoCp(CO)2* → CoCp(CO)* + CO*", "rev-vdW-DF2": [-1.24, 0.38, 9.1, 9.8, 10.3], "r²SCAN+rVV10": [-1.34, 0.5, 7.8, 8.7, 9.3], "optB88-vdW": [-1.21, 0.33, 9.6, 10.2, 10.6], "RPBE": [-1.46, 0.45, 8.3, 9.2, 9.7], "bonds_at_the_saddle": "Co–C 2.19 Å", "log10_prefactor": 13.1}, {"step": "CoCp(CO)2* → CoCp(CO)2(g)", "rev-vdW-DF2": [1.81, 1.81, -0.7, 2.6, 4.8], "r²SCAN+rVV10": [2.11, 2.11, -3.9, -0.1, 2.6], "optB88-vdW": [1.82, 1.82, -0.8, 2.5, 4.8], "RPBE": [0.28, 0.28, 13.0, 13.1, 13.1], "log10_prefactor": 18.4}], "(Cp)*": [{"step": "(Cp)* → CHCHCHCHCH*", "rev-vdW-DF2": [0.03, 0.83, 5.4, 6.9, 7.9], "r²SCAN+rVV10": [-0.09, 0.69, 6.9, 8.2, 9.0], "optB88-vdW": [0.0, 0.94, 4.3, 6.0, 7.1], "RPBE": [-0.03, 0.84, 5.3, 6.8, 7.9], "bonds_at_the_saddle": "C–C 2.19 Å", "log10_prefactor": 14.2}, {"step": "(Cp)* → cyclo[CCHCHCHCH]* + H*", "rev-vdW-DF2": [0.38, 1.23, 2.4, 4.4, 5.9], "r²SCAN+rVV10": [0.28, 1.17, 3.0, 4.9, 6.3], "optB88-vdW": [0.4, 1.3, 1.6, 3.8, 5.3], "RPBE": [0.31, 1.41, 0.5, 2.8, 4.5], "bonds_at_the_saddle": "C–H 1.82 Å", "log10_prefactor": 15.2}], "CO*": [{"step": "CO* → CO(g)", "values": "as above"}, {"step": "CO* → C* + O*", "rev-vdW-DF2": [-0.12, 2.06, -9.5, -5.8, -3.2], "r²SCAN+rVV10": [-0.36, 2.14, -10.3, -6.5, -3.8], "optB88-vdW": [-0.15, 2.07, -9.5, -5.8, -3.2], "RPBE": [0.16, 2.39, -13.0, -8.6, -5.6], "bonds_at_the_saddle": "C–O 1.78 Å", "log10_prefactor": 12.4}]}, "the_precursor_alone": {"about": "One dose and purge of the precursor on the clean face at 400 °C, in rev-vdW-DF2's simulation.", "gases_given_off_less_taken_up_per_nm2": {"CO(g)": 14, "CoCp(CO)2(g)": -7.3, "H2(g)": 2.7, "C2H2(g)": 1.0, "CH2CHCCH(g)": 0.022}, "left_on_each_nm2": {"Co*": 5.0, "CHCHCCHCH*": 3.2, "cyclo[CH(Si)CHCHCHCH]*": 2.8, "CHCC*": 1.0, "CHCHCHCCH*": 0.14, "Co(cyclo[CCHCHCHCH])*": 0.11}, "one_of_its_routes": "CoSi2(s) + CoCp(CO)2(g) → CoSi(s) + Co* + cyclo[CH(Si)CHCHCHCH]* + 2 CO(g)", "steps": [{"step": "CoCp(CO)2(g) → CoCp(CO)2*", "values": "as above"}, {"step": "CoCp(CO)2* → CoCp(CO)* + CO*, with no saddle by assumption", "values": "as above"}, {"step": "CoCp(CO)* → Co(Cp)* + CO*", "values": "as above"}, {"step": "Co(Cp)* → Co* + (Cp)*", "values": "as above"}, {"step": "CO* → CO(g)", "times": "2", "values": "as above"}, {"step": "CoSi2(s) → CoSi(s) + Si*", "reaction_energy_eV": {"rev-vdW-DF2": 0.18, "r²SCAN+rVV10": 0.16, "optB88-vdW": 0.19, "RPBE": 0.08}}, {"step": "(Cp)* + Si* → cyclo[CH(Si)CHCHCHCH]*", "values": "as above"}]}, "by_thermodynamics": {"about": "Each reactant's most favourable overall reaction by itself or with the film, whatever its rate, among the calculated solids and this network's gases, by rev-vdW-DF2's free energy at 300 °C.", "CoCp(CO)2": {"reaction": "9 CoSi2(s) + CoCp(CO)2(g) → 10 CoSi(s) + SiO2(s) + 7 SiC(s) + 5/2 H2(g)", "electronic energy, and free energy at 200, 300 and 400 °C with each gas at 1 bar, in eV": {"rev-vdW-DF2": [-9.93, -10.2, -10.16, -10.11], "r²SCAN+rVV10": [-10.56, -10.84, -10.8, -10.74], "optB88-vdW": [-10.26, -10.53, -10.5, -10.44], "RPBE": [-6.83, -7.1, -7.07, -7.01]}, "agreement": "The functionals agree on the sign at 300 °C, where they differ by up to 3.73 eV, or 39% of its mean size."}, "Si2H6": {"reaction": "Si2H6(g) → 2 Si(s) + 3 H2(g)", "electronic energy, and free energy at 200, 300 and 400 °C with each gas at 1 bar, in eV": {"rev-vdW-DF2": [-0.58, -1.56, -1.74, -1.92], "r²SCAN+rVV10": [-0.48, -1.46, -1.64, -1.82], "optB88-vdW": [-0.52, -1.49, -1.67, -1.86], "RPBE": [-0.12, -1.1, -1.28, -1.46]}, "agreement": "The functionals agree on the sign at 300 °C, where they differ by up to 0.46 eV, or 29% of its mean size."}}, "decomposition_in_the_gas": {"method": "Single points in Gaussian bases in our DFT code, on PBE0-D3(BJ) structures, for the single steps that a search with the learned potential OrbMol-v2 found likeliest. Saddles have transition-state theory's rates, and bonds that break without one a ceiling, from rejoining at every collision. The rates are for 10 Pa of the vapour in 100 Pa of N2, and are forward ones alone, so less is lost where the products rejoin. Surfaces, chains and routes of several steps aren't counted, and can be far faster. Against 5 measured rates of silanes' and aluminium alkyls' eliminations at high pressure, the rates were off by a mean factor of 18.1 in ωB97M-V, 19.8 in PBE0-D3(BJ) and 86.0 in r²SCAN-D4. As free-energy barriers, in ωB97M-V, 8 differences between them of over 0.2 eV (0.68 on average) were 29% off, and 100% had the right sign. So ωB97M-V missed our pass mark (tenfold, with differences under 50% off and 85% right in sign). No transition metal's rate was checked, nor the slowing at low pressure. These rates aren't in the simulation.", "CoCp(CO)2": {"fastest_at_400_°C": "CoCp(CO)2 → CoCp(CO) + CO", "doubts": ["Some of these results are doubtful; see the notes after them."], "log10 of a ceiling on the calculated channels' forward rate per second at 200, 300 and 400 °C": {"ωB97M-V": [4.1, 5.4, 6.0], "PBE0-D3(BJ)": [2.8, 4.5, 5.5], "r²SCAN-D4": [-2.6, 1.0, 3.4], "ωB97M(2)": [-14.5, -8.8, -4.8], "CCSD(T)": [-1.1, 2.2, 4.2]}, "notes_on_the_results": {"doubts": ["The fastest channel, CoCp(CO)2 → CoCp(CO) + CO, needs a change of spin, so its real rate may be lower by many powers of ten.", "ωB97M-V's energy of CoCp(CO)2 → CoCp(CO) + CO is 66 kJ/mol below CCSD(T)'s 187 (both electronic), so the main value is unsure.", "The energy of CoCp(CO)2 → CoCp(CO) + CO by ωB97M(2) lies 108 kJ/mol outside the other functionals' 121 to 201 (all electronic). Either side may be wrong."]}}, "Si2H6": {"fastest_at_400_°C": "Si2H6 → SiH4 + SiH2", "doubts": ["Some of these results are doubtful; see the notes after them."], "log10 of the calculated channels' forward rate per second at 200, 300 and 400 °C": {"ωB97M-V": [-7.6, -3.8, -1.2], "PBE0-D3(BJ)": [-9.8, -5.4, -2.5], "r²SCAN-D4": [-9.9, -5.5, -2.6], "ωB97M(2)": [-8.0, -4.1, -1.5], "CCSD(T)": [-8.0, -4.1, -1.5]}, "notes_on_the_results": {"doubts": ["This molecule is one of the check's. At 327 °C and high pressure, ωB97M-V's rate for single molecules is 25 times too fast."]}}}}, "simulated_growth": {"about": "Simulated every 25 °C. Growth is the metal's atoms a nm² in the last cycle, and counts from 0.15. It's unlimited, as in chemical vapour deposition, if it's over 30 or if a dose of the precursor by itself still deposits over a quarter as much after 200 to 1,900 s of it, on the shared steps, which lack any traps or routes that this cycle's add. That deposit may then still be changing, by tenfold or more. What one reactant deposits otherwise is named at about that share, and etching is a net loss of the metal. Such rates assume an endless supply of gas. Self-limited growth needn't be saturated, since the cycle may clear the residues that stop a reactant by itself. A window is where growth is self-limited, the metal's share of the deposit is within 9 at.% of the film's, the precursor doesn't go on depositing with its residues, and no foreign solid is named. One is named only if it's favoured at the end of every dose (in unlimited growth, of the precursor's), among the elements and the incomplete set of compounds, nearly all binary, that were calculated. The face also has to hold over one atom a nm² of each of its foreign elements, even if only in whole ligands, so a solid may be favoured within a window too. Of several, the one that gains most for each of its atoms is named, though another may be more stable. All four functionals put every checked deposition from a halide, a carbonyl or RuO4 too far uphill, by about half of its enthalpy's mean size, so a lack of growth, or etching, may be false even where they agree.", "doubt": "As the precursor lands, a ligand already lets go of much of its hold on the metal, so its binding includes that, and its first barriers aren't those of the whole molecule. Whether a search finds such a form is partly chance, and can make similar precursors' binding differ by over 2 eV. The precursor's carbon has no sink in the model's main runs, so any that stays shuts the face, and limits the growth by assumption. A lack of deposition by the precursor alone, or a window's upper end, is therefore no sign that it's stable. In the other limit, if its carbon can also become graphite with no barrier, which may be too easy, the precursor alone first goes on depositing at 450 °C in rev-vdW-DF2. Only bare C atoms and chains become graphite, so any other fragments can jam the face, and delay that by over 100 K.", "rev-vdW-DF2": {"outcomes": {"50 °C": "no growth of CoSi2", "75 °C": "no growth of CoSi2, with solid SiC favoured", "100 to 650 °C": "no growth of CoSi2, with solid C favoured"}, "°C": [100, 150, 200, 250, 300, 350, 400], "Co in a cycle": [0.0053, 0, 0, 0, 0, 0, 0], "Si in a cycle": [0.011, 0, 0, 0, 0, 0, 0], "Co from the precursor alone, with no sink for its carbon": [0, 0, 0, 0, 0, 0.0056, 0], "Co from the precursor alone, if its residues can form solids, and its carbon graphite, with no barrier": [0, 0, 0, 0, 0, 0.0054, 0.019], "still_changing_in_the_last_cycle": "50 and 100 °C", "earlier_cycles_that_did_grow_where_the_last_doesn't,_if_ten_or_more": {"75 °C": 10}, "C left in broken ligands by its first dose": [33, 37, 37, 37, 37, 36, 34], "at_400_°C_where_the_cycles_give_no_growth": {"left_on_each_nm2": {"Si*": 5.1, "CHCHCCHCH*": 3.9, "cyclo[CH(Si)CHCHCHCH]*": 2.0, "CHCC*": 1.2}, "most_limiting_step": "None was confirmed. Making (Cp)* → CHCHCHCHCH* ten times faster both ways raises the growth a few cycles later from 1.5e-08 to 8.6e-08, the most of 23 tried that pile up no residue, but that gain fades. Over the last 20 of 200 more cycles the mean growth is 4.6e-09 with that haste, and 3.8e-09 without. No other step was followed so long."}}, "r²SCAN+rVV10": {"outcomes": {"50 to 100 °C": "no growth of CoSi2", "125 °C": "no growth of CoSi2, with solid SiC favoured", "150 to 650 °C": "no growth of CoSi2, with solid C favoured"}, "°C": [100, 150, 200, 250, 300, 350, 400], "Co in a cycle": [0, 0, 0, 0, 0, 0, 0], "Si in a cycle": [0, 0, 0, 0, 0, 0, 0], "Co from the precursor alone, with no sink for its carbon": [0, 0, 0, 0, 0, 0, 0], "Co from the precursor alone, if its residues can form solids, and its carbon graphite, with no barrier": [0, 0, 0, 0, 0, 0, 0], "still_changing_in_the_last_cycle": "75 °C", "C left in broken ligands by its first dose": [37, 38, 39, 40, 40, 40, 40], "at_400_°C_where_the_cycles_give_no_growth": {"left_on_each_nm2": {"CHCHCCHCH*": 4.2, "cyclo[CH(Si)CHCHCHCH]*": 2.6, "Si*": 2.2, "CHCHCHCCH*": 0.73}}}, "optB88-vdW": {"outcomes": {"50 °C": "no growth of CoSi2", "75 to 650 °C": "no growth of CoSi2, with solid C favoured"}, "°C": [100, 150, 200, 250, 300, 350, 400], "Co in a cycle": [0, 0, 0, 0, 0, 0, 0], "Si in a cycle": [0, 0, 0, 0, 0, 0, 0], "Co from the precursor alone, with no sink for its carbon": [0, 0, 0, 0, 0, 0, 0.0087], "Co from the precursor alone, if its residues can form solids, and its carbon graphite, with no barrier": [0, 0, 0, 0, 0, 0, 0.013], "still_changing_in_the_last_cycle": "75 °C", "earlier_cycles_that_did_grow_where_the_last_doesn't,_if_ten_or_more": {"75 °C": 12}, "C left in broken ligands by its first dose": [32, 38, 38, 38, 38, 38, 35], "at_400_°C_where_the_cycles_give_no_growth": {"left_on_each_nm2": {"Si*": 3.1, "CHCC*": 3.0, "cyclo[CH(Si)CHCHCHCH]*": 2.4, "CHCHCCHCH*": 2.2}, "most_limiting_step": "None was confirmed. Making (Cp)* → CHCHCHCHCH* ten times faster both ways raises the growth a few cycles later from 4e-07 to 2.2e-06, the most of 20 tried that pile up no residue, but that gain fades. Over the last 20 of 200 more cycles the mean growth is 8.3e-08 with that haste, and 6.8e-08 without. No other step was followed so long."}}, "RPBE": {"outcomes": {"50 to 75 °C": "no growth of CoSi2", "100 to 650 °C": "no growth of CoSi2, with solid C favoured"}, "°C": [100, 150, 200, 250, 300, 350, 400], "Co in a cycle": [0.0082, 0, 0, 0, 0, 0, 0], "Si in a cycle": [0.016, 0, 0, 0, 0.0069, 0, 0], "Co from the precursor alone, with no sink for its carbon": [0, 0, 0.011, 0, 0, 0.0052, 0.0063], "Co from the precursor alone, if its residues can form solids, and its carbon graphite, with no barrier": [0, 0, 0.011, 0, 0, 0, 0.021], "still_changing_in_the_last_cycle": "50 to 125 and 325 to 350 °C", "earlier_cycles_that_did_grow_where_the_last_doesn't,_if_ten_or_more": {"375 °C": 12}, "C left in broken ligands by its first dose": [15, 18, 13, 10, 9.6, 9.1, 7.7], "at_400_°C_where_the_cycles_give_no_growth": {"left_on_each_nm2": {"Si*": 15, "CHCC*": 5.3}, "most_limiting_step": "None was confirmed. Making Si2H6(g) → 2 SiH2* + 2 H* ten times faster both ways raises the growth a few cycles later from 1.9e-05 to 0.00011, the most of 1 tried that pile up no residue, but that gain fades. Over the last 20 of 200 more cycles the mean growth is 2.5e-06 with that haste, and 3.8e-06 without. No other step was followed so long."}}, "rev-vdW-DF2, if every adsorbate crowds every other": {"50 to 75 °C": "no growth of CoSi2", "100 to 650 °C": "no growth of CoSi2, with solid C favoured"}}, "one_simulated_cycle": {"about": "Cycle 100 of rev-vdW-DF2's simulation at 400 °C, on each nm². Only the largest amounts are given.", "doses": [{"dose": "CoCp(CO)2", "gases_given_off_less_taken_up": {}, "left_after_its_purge": {"Si*": 5.1, "CHCHCCHCH*": 3.9, "cyclo[CH(Si)CHCHCHCH]*": 2.0, "CHCC*": 1.2}, "change_in_solids": {}}, {"dose": "Si2H6", "gases_given_off_less_taken_up": {}, "left_after_its_purge": {"Si*": 5.1, "CHCHCCHCH*": 3.9, "cyclo[CH(Si)CHCHCHCH]*": 2.0, "CHCC*": 1.2}, "change_in_solids": {}}]}, "simulated_window_up_to_400_°C": {"rev-vdW-DF2": "none", "r²SCAN+rVV10": "none", "optB88-vdW": "none", "RPBE": "none", "agreement": "No functional has one.", "rev-vdW-DF2, if every adsorbate crowds every other": "none"}}